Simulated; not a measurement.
{"formula": "RbFeMo2O8", "space_group": "P-3m1", "property": "orbital make-up of the electronic states", "method": {"name": "r²SCAN+U (U = 2.5 eV on Fe and 2.7 eV on Mo), with Löwdin's projections of the states", "program": "our DFT code", "known_error": "In our tests on eleven compounds of Cr to Ni, VASP's U, which acts on other orbitals than our DFT code's, gave the d states 1 to 9 points more of the valence edge, in one made the lowest empty state another band's, and moved the d states' centre up by up to 0.4 eV and the anion's p down by up to 0.6 in the five where those were compared, while another choice of orbitals often changes a share by 10 to 60% of itself."}, "notes": ["Our DFT code projects the states on free atoms' orbitals, made orthogonal by Löwdin's method, and our own script averages over energy, so counts and shares are approximate.", "A shell's centre is the mean energy of the middle 80% of its filled states, over all its element's atoms, and its marks are the means around their 10% and 90% points. Its count includes its share of the bonds, so a formally empty shell has one too.", "What a shell has below the lowest energy that is counted, as in the 2s bands of N, O and F, is left out, so its count can be short.", "Energies are from the valence-band top, and states are counted down to −12 eV, or −17 for Rb 4p. A shell may have gaps between its marks, so its centre is a mean and needn't be a level. Weight in a distant band can pull a mark far out, and the centre too.", "The U lowers the filled states of the shell that it acts on and raises the empty ones, so these figures depend on its size.", "The shares of the highest filled and the lowest empty state are means over any states that are degenerate with them. Those within 0.3 eV can differ, since a flatter band nearby can outweigh that state.", "The rest of the states lies in shells that aren't named, such as most elements' outer s, or in no orbital, as between the atoms. Most metals' empty p shells aren't projected on, so their neighbours' counts and shares take in part of that weight.", "These states are calculated without spin–orbit coupling, which would split Rb 4p.", "The remaining notes are on the crystal's structure and ground state.", "In our tests on oxides, the gap in r²SCAN with a U missed measured ones by 0.5 eV on average, and was about as often too wide as too narrow.", "r²SCAN+U can choose the wrong magnetic order, or give one to a crystal that really has none."], "caution": "The crystal's structure or ground state is in some doubt; see the notes after the results.", "structure": {"cell": {"a": 5.708, "c": 7.472}, "sites": [["Rb", "1a", 0, 0, 0], ["Fe", "1b", 0, 0, 0.5], ["Mo", "2d", "1/3", "2/3", 0.2673], ["O", "2d", "1/3", "2/3", 0.0368], ["O", "6i", 0.1623, 0.8377, 0.3413]], "relaxed_in": "r²SCAN+U (U = 2.5 eV on Fe and 2.7 eV on Mo)", "starting_structure": "a calculated one from the Materials Project"}, "values": {"filled_shells": {"Rb 4p": {"electrons_per_atom": 6.0, "centre_eV": -8.0, "lower_mark_eV": -8.0, "upper_mark_eV": -7.9}, "Fe 3d": {"electrons_per_atom": 5.5, "centre_eV": -5.4, "lower_mark_eV": -6.6, "upper_mark_eV": -1.4}, "Mo 4d": {"electrons_per_atom": 3.4, "centre_eV": -3.42, "lower_mark_eV": -4.6, "upper_mark_eV": -2.3}, "O 2p": {"electrons_per_atom": 4.8, "centre_eV": -1.86, "lower_mark_eV": -4.3, "upper_mark_eV": -0.3}}, "shares_within_0.3_eV_of_the_valence_band_top_percent": {"O 2p": 93, "Fe 3d": 4, "Mo 4d": 1, "the rest": 2}, "shares_within_0.3_eV_of_the_conduction_band_bottom_percent": {"Fe 3d": 81, "Mo 4d": 9, "O 2p": 9, "the rest": 1}, "shares_of_the_highest_filled_state_percent": {"O 2p": 90, "Fe 3d": 7, "Mo 4d": 1, "the rest": 2}, "shares_of_the_lowest_empty_state_percent": {"Fe 3d": 78, "Mo 4d": 14, "O 2p": 6, "the rest": 2}}, "ground_state": {"method": "r²SCAN+U", "program": "our DFT code", "energy_above_hull_meV_per_atom": 0, "magnetic_order": "antiferromagnetic", "kind_of_order_is_decided_in_this_method": false}, "notes_on_the_results": {"notes": ["The highest energy at which Rb 4p holds most of the states is −7.92 eV, and the next band begins 1.30 eV above that.", "The remaining notes are on the crystal's structure and ground state.", "The magnetic order is undecided, since the lowest states are too close to rank with confidence.", "The gap depends on the order: in r²SCAN+U and on the same k-points, another state, with a net moment of 5.0 μB per formula unit, has a gap that is 0.22 eV narrower."]}, "run_times": {"this_property": ["Our DFT code, r²SCAN+U single point with density of states (24 atoms, 5×5×5 k-mesh, 11×11×11 k-mesh for the density of states, spin-polarised): 4.2 min on 16 vCPUs (AMD EPYC)."]}}